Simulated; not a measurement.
{"formula": "Sc3Ru3BP2", "space_group": "P-62m", "property": "relaxed structure and formation energy", "method": {"name": "r²SCAN", "program": "dft", "known_error": "On compounds other than oxides and halides in our tests, it missed measured formation enthalpies by 0.06 eV per atom and volumes by 1.6% on average. Its competing phases and elements may have used one too. Put on one zero, their energies agreed within 0.13 meV per atom in nine of ten, but about one magnetic run in fifty ended in another state."}, "notes": ["A learned potential took the relaxation's first steps, and DFT finished it. No distortion of lower symmetry was looked for, except any that an order of spins or orbitals brings, so the crystal may be unstable against one.", "The hull is built from a list of measured and predicted phases of these elements, in the same method. Most of those were relaxed by a learned potential and then loosely by DFT, which in a few left the potential's cell as it was.", "In our tests the cohesive energies of 22 transition metals missed by 0.4 eV per atom on average, and a compound carries its elements' errors in proportion.", "The states at the Fermi level are averaged over about 0.1 eV.", "Our list of phases has no other structure of this formula, so none was compared."], "structure": {"cell": {"a": 6.57, "c": 3.394}, "sites": [["Sc", "3f", 0.3932, 0, 0], ["Ru", "3g", 0.7615, 0, 0.5], ["B", "1a", 0, 0, 0], ["P", "2d", "1/3", "2/3", 0.5]], "relaxed_in": "r²SCAN", "before_relaxation": {"source": "a calculated one, made by putting other elements into a structure from the Materials Project or the Crystallography Open Database and relaxing it with the learned potential PET-OMat", "space_group": "P-62m", "cell": {"a": 6.605, "c": 3.379}, "sites": [["Sc", "3f", 0.3956, 0, 0], ["Ru", "3g", 0.7613, 0, 0.5], ["B", "1a", 0, 0, 0], ["P", "2d", "1/3", "2/3", 0.5]]}}, "values": {"formation_energy_eV_per_atom": -1.15, "energy_above_hull_meV_per_atom": 0, "cohesive_energy_eV_per_atom": 6.03, "band_gap_eV": 0.0, "states_at_fermi_level_per_eV_per_atom": 0.19, "unenhanced_sommerfeld_coefficient_mJ_per_K2_per_mol_of_atoms": 0.44, "density_g_per_cm3": 6.69, "volume_Å3_per_atom": 14.1, "magnetic_order": "none", "dimensions_of_bonding": 3, "is_polar": false, "nearest_neighbours_Å": {"Ru–B": 2.31, "Ru–P": 2.56, "Sc–B": 2.58}, "neighbours": {"Sc": "1 B at 2.58 Å, 4 P at 2.64 Å, 6 Ru (4 at 2.82 and 2 at 2.96 Å) and 6 Sc (2 at 3.39 and 4 at 3.50 Å)", "Ru": "2 B at 2.31 Å (95° apart), 2 P at 2.56 Å, 2 Ru at 2.71 Å and 6 Sc (4 at 2.82 and 2 at 2.96 Å) [RuB₂P₂ tetrahedron, angles 95 to 117°]", "B": "6 Ru at 2.31 Å and 3 Sc at 2.58 Å [BRu₆Sc₃ tricapped trigonal prism]", "P": "3 Ru at 2.56 Å and 6 Sc at 2.64 Å"}, "lowest_mixture_of_other_formulas": [{"formula": "ScRuP", "space_group": "P-62m", "share_of_atoms": 0.667, "formation_energy_eV_per_atom": -1.291, "structure_is_from": "the Materials Project"}, {"formula": "Sc2Ru5B4", "space_group": "Pbam", "share_of_atoms": 0.122, "formation_energy_eV_per_atom": -0.683, "structure_is_from": "the Materials Project"}, {"formula": "ScRu", "space_group": "Pm-3m", "share_of_atoms": 0.111, "formation_energy_eV_per_atom": -0.559, "structure_is_from": "the Materials Project"}, {"formula": "ScB2", "space_group": "P6/mmm", "share_of_atoms": 0.1, "formation_energy_eV_per_atom": -0.903, "structure_is_from": "the Materials Project"}], "energy_above_that_mixture_meV_per_atom": -54}, "notes_on_the_results": {"notes": ["Through its 4 P, Sc shares edges with 6 Sc, and corners with 8 Sc (Sc–P–Sc 135°). That count leaves out Ru and B.", "The formation energy is relative to hcp Sc (ferromagnetic in r²SCAN, unlike the real metal; the moments lower that metal by about 40 meV per Sc atom), hcp Ru, α-rhombohedral B and black P (measured enthalpies usually start from red P or else from white P, which lies higher).", "The relaxed crystal is itself among the listed phases, one from our own calculations.", "No lower state came from starting with parallel spins.", "Its electrons could fill whole bands, but these overlap the next by at least 1.00 eV."]}, "run_times": {"relaxation_and_ground_state": ["The learned potential PET-MAD, first guess at the structure, which DFT may not use (9 atoms): 10 s on 4 vCPUs (Intel Xeon).", "r²SCAN single point, 5 runs (9 atoms): from 9 s (270 k-points, light settings) to 21 s (112 k-points, spin-polarised) on 4 vCPUs (AMD EPYC), summing to 71 s.", "r²SCAN relaxation (9 atoms, 396 k-points, 5 steps): 26 s on 4 vCPUs (AMD EPYC).", "r²SCAN relaxation (9 atoms, 960 k-points, 5 steps): 8 s on 16 vCPUs (AMD EPYC).", "r²SCAN single point with band energies (9 atoms, 432 k-points, bands at 158 k-points): 23 s on 4 vCPUs (AMD EPYC).", "Together these used 11 vCPU-minutes."]}}